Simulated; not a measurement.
{"formula": "InSnBr2F", "space_group": "P2_1/m", "property": "spin–orbit splittings at the band edges", "method": {"name": "r²SCAN with spin–orbit coupling", "program": "dft", "known_error": "In our tests on 11 semiconductors with no atom heavier than tellurium, r²SCAN's split-off energies were typically 5% under the measured ones (in Carrier and Wei, arXiv:cond-mat/0403409), while its gaps are usually too narrow, and its spin splittings have had only one test against measurement (Sakano et al., arXiv:1205.3005)."}, "notes": ["The bands, and so the gap, were made self-consistent with spin–orbit coupling, with no atom moved.", "The crystal has an inversion, which with time reversal keeps every level twofold, so no band's spins are split.", "Coordinates of k are in the reciprocal axes of the conventional cell.", "The remaining notes are on the crystal's structure and ground state.", "The gap of a halide in r²SCAN+rVV10 is typically 25 to 35% too narrow, by our tests."], "structure": {"cell": {"a": 8.009, "b": 4.265, "c": 8.41, "beta": 107.77}, "sites": [["In", "2e", 0.1776, 0.25, 0.3915], ["Sn", "2e", 0.6422, 0.25, 0.1628], ["Br", "2e", 0.129, 0.25, 0.8792], ["Br", "2e", 0.5436, 0.25, 0.7003], ["F", "2e", 0.806, 0.25, 0.4057]], "relaxed_in": "r²SCAN+rVV10", "starting_structure": "a calculated one from the Alexandria database"}, "values": {"r²SCAN_gap_without_the_coupling_eV": 2.4, "r²SCAN_gap_with_the_coupling_eV": 2.36, "valence_top_at": "near k = (0.04, 0, 0.12)", "conduction_bottom_at": "near k = (0, 0.49, 0.5)", "valence_spin_splitting_meV": 0, "valence_spin_splitting_coefficient_α_eV_Å": 0, "conduction_spin_splitting_meV": 0, "conduction_spin_splitting_coefficient_α_eV_Å": 0}, "ground_state": {"method": "r²SCAN+rVV10", "program": "dft", "energy_above_hull_meV_per_atom": 45, "magnetic_order": "none"}, "notes_on_the_results": {"notes": ["Without the coupling, neither edge is a threefold level that lies clear of the other bands, so no split-off energy is given."]}, "run_times": {"this_property": ["r²SCAN single point, 2 runs (10 atoms): 8 s (36 k-points) and 25 s (144 k-points) on 4 vCPUs (Intel Xeon).", "r²SCAN single point with band energies (10 atoms, 36 k-points, bands at 96 k-points): 8 s on 16 vCPUs (Intel Xeon).", "r²SCAN single point with band energies (10 atoms, 36 k-points, bands at 22 k-points): 10 s on 4 vCPUs (Intel Xeon).", "r²SCAN+SOC single point with band energies (10 atoms, 36 k-points, with a search for the band edges over many further k-points): 18 s on 16 vCPUs (Intel Xeon).", "Together these used 9.8 vCPU-minutes."]}}